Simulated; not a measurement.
{"fragment": "SiHBr3", "formula": "SiHBr3", "face": "Mo₅Si₃(110)", "about": "Part of a network of reactions for the thermal atomic layer deposition of Mo5Si3 on itself. The slab was cut from the crystal at rev-vdW-DF2's lattice (a = 9.661, c = 4.905 Å), and is 6.8 Å thick, with its lowest 39% of atoms held and Si outermost. In rev-vdW-DF2 it had the lowest surface energy of 18 endings of 3 low-index faces that aren't polar, each in its smallest cell, at chemical potentials midway between those of the film's equilibria with its two neighbouring solids. In rev-vdW-DF2's tests of this slab with Cl, CO and an adatom, a finer k-mesh than the energies' moved an energy of adsorption by up to 0.01 eV (0.7%), a wider cell (where the site was the same) by 0.010 eV (0.5%), and more held layers by 0.11 eV (5.8%), where the percentages are of those energies' mean size.", "method": "Plane-wave PAW DFT. rev-vdW-DF2 made the structures and vibrations, from starts that learned potentials proposed, and r²SCAN+rVV10, optB88-vdW and RPBE are single points on those structures. optB88-vdW is close kin to rev-vdW-DF2, so their agreement shows little, and RPBE has no dispersion, so it binds large fragments too weakly. A star marks what is adsorbed. Each fragment is alone in its cell on a clean face, where a film that grows is crowded and rough. Energies are electronic, with no zero-point energy unless they say so. The slab is Mo30Si24, with its lowest 21 atoms held, in a cell of 1.01 nm² by 25 Å, with a dipole correction. Its k-mesh is 2×2 shifted for structures and 3×3 for energies, which are extrapolated from a Gaussian smearing of 0.2 eV. Each energy had a search for lower electronic states. rev-vdW-DF2's also tested for a magnet, and the other methods have spin only where it found one. Free molecules and solids were relaxed in rev-vdW-DF2 too, in cells and meshes of their own, and each method has one cutoff for them and the slab. Atoms count as bonded within 1.22 times the sum of their covalent radii plus 0.1 Å, and hollows of different stacking aren't told apart. Wavenumbers are with the slab held still, so by the reduced mass the stretch of a bond to one of its atoms is too low, by up to about half where that atom is much the lighter.", "search": "The learned potential PET-MAD relaxed 112 starts, which were made by bringing the free molecule down onto the face, so a form that lies behind a barrier isn't among them. It then tried 64 changes to the lowest. Another learned potential relaxed 144 more starts. DFT relaxed 5 of the proposed structures.", "known_errors": ["Against 9 binding energies of H, O and small molecules on Ru, Rh and Ir, derived from measurements, the mean absolute error was 0.33 eV (29% of the mean size) in rev-vdW-DF2, 0.49 (43%) in r²SCAN+rVV10, 0.33 (29%) in optB88-vdW and 0.29 (25%) in RPBE. In rev-vdW-DF2, all of them were too strong. RPBE's error is mostly that of NH₃ and two alkanes, which it binds too weakly or not at all. In rev-vdW-DF2, 7 differences between them of over 0.2 eV (0.61 on average) were 25% off, and 100% had the right sign. So rev-vdW-DF2 missed our pass mark (0.2 eV and 25%, with differences under 50% off and 85% right in sign). Trends between faces are barely tested. No measured case had a halogen, a precursor or a large ligand, or was on Mo or a compound.", "A random 75 early fragments were searched again, about three times as hard and from another seed. In rev-vdW-DF2 that found a state over 0.1 eV lower (3% of a mean formation energy) in 6 of them, by at most 0.8 eV. The larger ones among them had had about 50 to 65 starts on PET-MAD, where later ones have 112."], "first_starts_that_became_something_else_on_PET-MAD": {"SiBr3* + H*": 10}, "adsorption_energy_eV": {"reaction": "SiHBr3(g) → SiHBr3*", "rev-vdW-DF2": -0.53, "r²SCAN+rVV10": -0.54, "optB88-vdW": -0.63, "RPBE": 0.35, "range": "0.98 eV, 191% of their mean size (0.10 eV without RPBE)", "signs": "differ, but only by RPBE's"}, "formation_energy_eV": {"reaction": "3 HBr(g) + SiH4(g) → SiHBr3* + 3 H2(g)", "rev-vdW-DF2": -2.82, "r²SCAN+rVV10": -2.94, "optB88-vdW": -2.99, "RPBE": -1.7, "range": "1.29 eV, 49% of their mean size (0.17 eV without RPBE)", "signs": "agree"}, "desorption": {"about": "Whole, by detailed balance with an ideal gas, assuming that every collision sticks with no barrier, on 15 sites a nm². It may react sooner. The adsorbate's atoms vibrate harmonically on a rigid slab, with imaginary modes and those under 50 cm⁻¹ raised to that, which understates the entropy of what is loosely bound.", "°C": [200, 300, 400], "rev-vdW-DF2_zero_point_change_on_adsorbing_eV": -0.02, "free_energy_of_adsorption_at_10_Pa_eV": {"rev-vdW-DF2": [0.73, 0.98, 1.23], "r²SCAN+rVV10": [0.72, 0.97, 1.22], "optB88-vdW": [0.63, 0.88, 1.13]}, "log10_rate_constant_per_s": {"rev-vdW-DF2": [11.4, 12.3, 12.8], "r²SCAN+rVV10": [11.3, 12.2, 12.7], "optB88-vdW": [10.4, 11.4, 12.1], "range": [1.0, 0.9, 0.7]}, "unbound_at_this_structure_or_too_weakly_bound_for_a_rate_in": ["RPBE"]}, "in_rev-vdW-DF2": {"bonded": "H to 1 Mo", "bonds_to_the_slab_Å": {"H3–Mo(s)": [2.13]}, "own_bonds_Å": {"Br1–Si2": 2.21, "Si2–H3": 1.52, "Si2–Br4": 2.21, "Si2–Br5": 2.21}, "bader_charge_e": -0.07, "bader_charges_e": {"Br1": -0.64, "Si2": 2.46, "H3": -0.62, "Br4": -0.64, "Br5": -0.63}, "work_function_eV": {"clean": 4.92, "with_it": 4.76}, "d_band_centre_of_the_bonded_atoms_when_clean_eV": -0.32, "largest_move_of_a_slab_atom_Å": 0.07, "wavenumbers_cm-1": "7 12 19 36 38 45 100 101 164 330 455 456 580 618 1916", "poses_and_their_eV_above_it_on_the_structures_mesh": [["H to 1 Mo", 0.0], ["Br to 2 Mo", 0.03], ["no bond to the slab", 0.06]], "structure_Å": "Br1 0.00 0.00 3.03; Si2 2.14 -0.38 2.61; H3 2.33 -0.17 1.12; Br4 2.69 -2.49 3.02; Br5 3.44 1.02 3.73; Mo(s) 2.69 0.21 -0.94"}, "run_times": ["a search for a fragment's poses with the learned potential PET-MAD (59 atoms): 523 s on 16 vCPUs (Intel Xeon).", "relaxations with a learned potential, and not DFT (59 atoms): 29 s on one shared H100.", "rev-vdW-DF2 relaxation of a slab, 6 runs (54 to 59 atoms): 20 to 143 s each on 16 vCPUs (AMD EPYC, Intel Xeon).", "rev-vdW-DF2 single point on a slab, with a search for lower electronic states, 4 runs (54 to 59 atoms): 17 to 158 s each on 16 vCPUs (AMD EPYC, Intel Xeon).", "r²SCAN+rVV10 single point on a slab, with a search for lower electronic states, 2 runs (54 to 59 atoms): 51 to 178 s each on 16 vCPUs (AMD EPYC, Intel Xeon).", "optB88-vdW single point on a slab, with a search for lower electronic states, 2 runs (54 to 59 atoms): 41 to 109 s each on 16 vCPUs (Intel Xeon).", "RPBE single point on a slab, with a search for lower electronic states, 2 runs (54 to 59 atoms): 37 to 41 s each on 16 vCPUs (AMD EPYC, Intel Xeon).", "rev-vdW-DF2 force constants of an adsorbate by finite differences in the DFT code (59 atoms): 222 s on 16 vCPUs (AMD EPYC)."]}